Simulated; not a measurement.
{"formula": "SrSn3Te4", "space_group": "P4/mmm", "property": "Bader charges", "method": {"name": "r²SCAN+rVV10, with Bader's analysis of the density", "program": "our DFT code", "known_error": "In our tests on over 100 crystals, our DFT code's and VASP's mean charges of an element differed by 0.01 e in the median, and by about 0.3 e at most, in perchlorates, where our DFT code's match a calculation with all the electrons."}, "notes": ["Sites are numbered by element in the order of the structure's list, and are given only where an element's atoms differ by 0.05 e or more.", "A Bader charge is not an oxidation state: in a salt it's usually smaller, and in an alloy it also counts how the atoms share the space.", "Our own script averages the atoms' charges, and gives any maximum of the density on a bond between two like atoms of a non-metal or metalloid to those atoms.", "The values leave out spin–orbit coupling.", "The remaining notes are on the crystal's structure and ground state.", "The ground state's two gaps alone don't show whether spin–orbit coupling has inverted the bands.", "With spin–orbit coupling a gap in r²SCAN+rVV10 is usually too narrow, unless the bands are inverted, so it needn't be nearer the real one than the gap without."], "caution": "The crystal's structure or ground state is in some doubt; see the notes after the results.", "values": {"mean_charges_e": {"Sr": 1.45, "Sn": 0.71, "Te": -0.89}, "charges_of_unlike_sites_e": {"Te1": -1.21, "Te2": -0.71, "Te3": -0.83}, "mean_basin_volumes_Å3": {"Sr": 19.7, "Sn": 26.6, "Te": 41.6}}, "structure": {"cell": {"a": 4.54, "c": 12.906}, "sites": [["Sr", "1a", 0, 0, 0], ["Sn", "1b", 0, 0, 0.5], ["Sn", "2h", 0.5, 0.5, 0.2534], ["Te", "1c", 0.5, 0.5, 0], ["Te", "1d", 0.5, 0.5, 0.5], ["Te", "2g", 0, 0, 0.2566]], "relaxed_in": "r²SCAN+rVV10", "starting_structure": "a calculated one, made by putting other elements into a structure from the Materials Project or the Crystallography Open Database and relaxing it with the learned potential PET-OMat"}, "ground_state": {"method": "r²SCAN+rVV10", "program": "our DFT code", "energy_above_hull_meV_per_atom": 28, "magnetic_order": "none"}, "notes_on_the_results": {"notes": ["The remaining notes are on the crystal's structure and ground state.", "In r²SCAN+rVV10, a gap as narrow as this crystal's is often half the real one, or less."]}, "run_times": {"this_property": ["Our DFT code, r²SCAN+rVV10 single point with Bader charges (8 atoms, 128 k-points): 14 s on 4 vCPUs (AMD EPYC)."]}}